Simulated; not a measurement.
{"formula": "Ta8Nb21", "space_group": "I4/m", "property": "electric field gradients and quadrupole couplings", "method": {"name": "r²SCAN", "program": "dft", "known_error": "In our tests on 74 crystals, 83 quadrupole couplings of various elements lay typically 10% from the measured ones, and within 25% four times in five, though small ones can be far off."}, "notes": ["The gradients are for atoms at rest. Vzz is the tensor's principal value of largest size. A coupling is the size of eQVzz/h, for the isotope's tabulated quadrupole moment Q (Stone, IAEA, INDC(NDS)-0833, 2021). A site's number counts its element's sites in the structure's order.", "Spin–orbit coupling is left out, which can move the gradients at and beside Ta. In our tests it moved some heavy elements' by next to nothing, and Bi's in Bi₂Se₃ by over half."], "caution": "Some of these results are doubtful; see the notes after them.", "structure": {"cell": {"a": 17.813, "c": 3.295}, "sites": [["Ta", "8h", 0.104, 0.241, 0], ["Ta", "8h", 0.3804, 0.5517, 0], ["Nb", "2a", 0, 0, 0], ["Nb", "8h", 0.0348, 0.4133, 0], ["Nb", "8h", 0.0688, 0.8266, 0], ["Nb", "8h", 0.1372, 0.6554, 0], ["Nb", "8h", 0.2074, 0.4838, 0], ["Nb", "8h", 0.2753, 0.3104, 0]], "relaxed_in": "r²SCAN", "starting_structure": "a guess, made by putting other elements into another crystal's structure, and relaxing or resizing it with learned potentials"}, "values": {"sites": {"Ta1": {"Vzz_1e21_V_per_m2": 2.83, "asymmetry": 0.15, "isotope": "181Ta", "quadrupole_coupling_size_MHz": 217, "highest_NQR_line_MHz": 46.3}, "Ta2": {"Vzz_1e21_V_per_m2": 1.43, "asymmetry": 0.21, "isotope": "181Ta", "quadrupole_coupling_size_MHz": 110, "highest_NQR_line_MHz": 23.4}, "Nb1": {"Vzz_1e21_V_per_m2": -0.09, "asymmetry": 0.0, "Vzz_axis": "along c", "isotope": "93Nb", "quadrupole_coupling_size_MHz": 0.693, "highest_NQR_line_MHz": 0.115}, "Nb2": {"Vzz_1e21_V_per_m2": -0.71, "asymmetry": 0.2, "Vzz_axis": "at right angles to c", "isotope": "93Nb", "quadrupole_coupling_size_MHz": 5.49, "highest_NQR_line_MHz": 0.912}, "Nb3": {"Vzz_1e21_V_per_m2": -0.77, "asymmetry": 0.76, "Vzz_axis": "at right angles to c", "isotope": "93Nb", "quadrupole_coupling_size_MHz": 5.93, "highest_NQR_line_MHz": 0.94}, "Nb4": {"Vzz_1e21_V_per_m2": -1.26, "asymmetry": 0.34, "Vzz_axis": "at right angles to c", "isotope": "93Nb", "quadrupole_coupling_size_MHz": 9.76, "highest_NQR_line_MHz": 1.61}, "Nb5": {"Vzz_1e21_V_per_m2": -0.87, "asymmetry": 0.58, "Vzz_axis": "at right angles to c", "isotope": "93Nb", "quadrupole_coupling_size_MHz": 6.75, "highest_NQR_line_MHz": 1.09}, "Nb6": {"Vzz_1e21_V_per_m2": -0.97, "asymmetry": 0.55, "Vzz_axis": "at right angles to c", "isotope": "93Nb", "quadrupole_coupling_size_MHz": 7.47, "highest_NQR_line_MHz": 1.21}}}, "ground_state": {"method": "r²SCAN", "program": "dft", "energy_above_hull_meV_per_atom": 2, "magnetic_order": "none"}, "notes_on_the_results": {"notes": ["At Nb1, a coarser mesh of k-points changes the gradient by 24%.", "At Nb2, a coarser mesh of k-points changes the gradient by 10%.", "At Nb3, a coarser mesh of k-points changes the gradient by 11%.", "At Nb6, a coarser mesh of k-points changes the gradient by 8%.", "By Löwdin's projections, Nb4's d orbitals hold 4.37 electrons, and dxy + dx²−y² − (dxz + dyz)/2 − dz² is 0.00, with z along the axis of Vzz; Nb5's d orbitals hold 4.38 electrons, and dxy + dx²−y² − (dxz + dyz)/2 − dz² is 0.00, with z along the axis of Vzz; Nb6's d orbitals hold 4.38 electrons, and dxy + dx²−y² − (dxz + dyz)/2 − dz² is +0.02, with z along the axis of Vzz. These counts move charge from anions to cations, so they compare only between sites with like neighbours, and to about 0.03 electron. A positive imbalance makes Vzz more positive, but uneven p orbitals, which aren't counted, often outweigh it.", "At Ta1 and Ta2, a coarser mesh of k-points may change the gradient by up to a quarter, or by 0.04 × 10²¹ V/m² where it is small."]}, "run_times": {"this_property": ["r²SCAN single point with electric field gradients, 2 runs (29 atoms): 27 s (135 k-points) and 56 s (324 k-points) on 16 vCPUs (Intel Xeon).", "r²SCAN single point (29 atoms, 160 k-points): 59 s on 16 vCPUs (Intel Xeon).", "Together these used 38 vCPU-minutes."]}}